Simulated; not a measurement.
{"formula": "CaZnGe", "space_group": "P6_3/mmc", "property": "dilute substitutional solute", "of": {"solute": "Cr"}, "method": {"name": "r²SCAN supercell, relaxed in a fixed cell and corrected for its strain", "program": "dft", "known_error": "In pure non-magnetic metals, plain r²SCAN missed 22 measured heats of solution by 0.13 eV on average and up to 0.5, 32 changes of volume by 0.6 Å³ and up to 3.8, with transition metals' the worst, and 18 bindings with a vacancy by 0.07 eV and up to 0.2, and all three heats at saturation were 0.3 to 0.7 eV too high; no compound was checked."}, "notes": ["One atom of Cr took the place of one of Zn or Ca or Ge in a supercell of 48 atoms that repeats every 11.1 Å, and the atoms were relaxed in the fixed cell. Each of three unlike sites was calculated."], "caution": "The crystal's structure or ground state is in some doubt; see the notes after the results.", "structure": {"cell": {"a": 4.256, "c": 8.267}, "sites": [["Ca", "2a", 0, 0, 0], ["Zn", "2c", "1/3", "2/3", 0.25], ["Ge", "2d", "1/3", "2/3", 0.75]], "relaxed_in": "r²SCAN", "starting_structure": "a calculated one from the Materials Project"}, "values": {"replaces": "Zn", "heat_of_solution_from_its_element_eV": 0.76, "chemical_potential_of_the_replaced_atom_for_that_heat_from_its_element_eV": -0.36, "heat_of_solution_at_saturation_eV": 0.76, "change_of_volume_Å3_per_solute_atom": 5.6, "solute_moment_μB": 3.5}, "ground_state": {"method": "r²SCAN", "program": "dft", "energy_above_hull_meV_per_atom": 0, "magnetic_order": "none"}, "notes_on_the_results": {"notes": ["Its heat of solution on Zn is 0.76 eV, counted from antiferromagnetic bcc Cr (space group Im-3m). That is for the growth of the host that favours the solute most, with a chemical potential, counted from the element at 0 K, of −0.36 eV for Zn, in equilibrium with solid CaGe from the Materials Project. The heat would be 1.14 eV on Ca and 2.08 eV on Ge, in the growth that favours each. So those differences needn't be site preferences. The Cr prefers the site of Zn to that of Ca by 1.51 eV where the host is grown poorest in Zn, the site of Zn to that of Ca by 0.11 eV where it is poorest in Ca, and the site of Zn to that of Ge by 1.18 eV where it is poorest in Ge. None of the compounds of Cr that were calculated would form first in that growth, so the heat at saturation is the same. The higher the heat at saturation, the less dissolves. r²SCAN puts the magnetic metal Cr too low in energy beside many of its compounds, so a heat that is counted from it may be some tenths of an eV too high, above all where the solute loses its moment.", "With the Cr on Zn, relaxing moves the nearest atoms: 3 Ge by 0.04 Å outwards. The Cr stays on the site, and as nearest neighbours has 3 Ge at 2.50 Å. By the cell's stress and the host's bulk modulus, each atom of Cr would swell the crystal by 5.6 Å³, or 26% of a mean atom's volume. The Cr has a moment of 3.52 μB. A real solute's may fluctuate or be screened, which this calculation can't show, and its size and heat depend on it. The cell has a net moment of 4.49 μB, along the solute's.", "On Ca the Cr would change the volume by −10.9 Å³, has a moment of 4.17 μB, and has 6 Zn at 3.12 Å and 6 Ge at 3.19 Å. On Ge it would change the volume by +9.9 Å³, has a moment of 3.72 μB, and has 3 Zn at 2.53 Å.", "No site between the atoms was calculated. Each cell was relaxed again after the Cr had been pushed 0.3 Å off its place, so that no symmetry could hold it. That gained no more than 0.02 eV. A lower form may still have been missed. Zero-point motion and the entropy of vibrations are left out.", "The remaining notes are on the crystal's structure and ground state.", "Learned potentials relaxed some other structures of this formula and put them higher, and DFT didn't calculate them, so one may still be lower."]}, "run_times": {"this_property": ["Choice of a supercell: 2 s on 16 vCPUs (AMD EPYC).", "r²SCAN single point, 3 runs (6 atoms, 1,152 k-points): 22 to 23 s each on 4 vCPUs (AMD EPYC), summing to 68 s.", "r²SCAN single point, 6 runs (48 atoms, spin-polarised): from 32 s (16 k-points) to 4.2 min (144 k-points) on 16 vCPUs (AMD EPYC), summing to 12 min.", "r²SCAN relaxation in a fixed cell, 12 runs (48 atoms, 16 k-points): from 25 s (4 steps) to 2.3 min (spin-polarised, 5 steps) on 16 vCPUs (AMD EPYC), summing to 13 min.", "Together these used 6.8 vCPU-hours.", "Its runs, timed or not, include those on the perfect crystal, but not any shared ones behind its elements' energies and its competing phases."]}}